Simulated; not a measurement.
{"formula": "Ba3CaAg4", "space_group": "P4/mmm", "property": "orbital make-up of the electronic states", "method": {"name": "r²SCAN, with Löwdin's projections of the states", "program": "our DFT code", "known_error": "In our tests on 61 crystals, our DFT code and VASP agreed within 0.05 eV on a centre and 1 point on a share nine times in ten, but another choice of orbitals often changes a share by 10 to 60% of itself, and typically moves a centre by 0.1 eV, or by 0.3 for an early metal's d and 0.7 for a metal's p."}, "notes": ["Our DFT code projects the states on free atoms' orbitals, made orthogonal by Löwdin's method, and our own script averages over energy, so counts and shares are approximate.", "A shell's centre is the mean energy of the middle 80% of its filled states, over all its element's atoms, and its marks are the means around their 10% and 90% points. Its count includes its share of the bonds, so a formally empty shell has one too.", "Energies are from the Fermi level, and states are counted down to −12 eV, or −17 for Ba 5p. A shell may have gaps between its marks, so its centre is a mean and needn't be a level. Weight in a distant band can pull a mark far out, and the centre too.", "Densities of states are of both spins, and are converged to about 5%, except beside narrow peaks and in dips. Those at the Fermi level are averaged over about 0.1 eV, so beside a steep edge they take in its tail.", "The rest of the states lies in shells that aren't named, such as most elements' outer s, or in no orbital, as between the atoms. Most metals' empty p shells aren't projected on, so their neighbours' counts and shares take in part of that weight.", "The empty d shells of Ba and Ca are projected on for the shares, and not for the counts.", "The d shells of Ba and Ca are wide enough to take in part of the neighbours' states, so their weight at the Fermi level can be too high.", "These states are calculated without spin–orbit coupling, which would split Ba 5p."], "structure": {"cell": {"a": 3.987, "c": 15.903}, "sites": [["Ba", "1a", 0, 0, 0], ["Ba", "2g", 0, 0, 0.2614], ["Ca", "1b", 0, 0, 0.5], ["Ag", "2h", 0.5, 0.5, 0.1304], ["Ag", "2h", 0.5, 0.5, 0.4056]], "relaxed_in": "r²SCAN", "starting_structure": "a calculated one from the Alexandria database"}, "values": {"filled_shells": {"Ba 5p": {"electrons_per_atom": 6.0, "centre_eV": -14.41, "lower_mark_eV": -14.7, "upper_mark_eV": -14.1}, "Ag 4d": {"electrons_per_atom": 9.9, "centre_eV": -4.93, "lower_mark_eV": -5.2, "upper_mark_eV": -4.6}}, "states_at_the_fermi_level_per_eV_per_atom": 0.79, "mean_states_per_eV_per_atom_in_ranges_from_the_fermi_level": {"−1.5 to 0 eV": 0.34, "−0.3 to 0 eV": 0.68, "0 to 0.3 eV": 0.89, "0 to 1.5 eV": 0.95}, "shares_at_the_fermi_level_percent": {"Ba 5d": 57, "Ca 3d": 8, "Ag 4d": 2, "the rest": 33}, "states_at_the_fermi_level_per_eV_per_atom_of_its_element": {"Ba 5d": 1.21, "Ca 3d": 0.5, "Ag 4d": 0.034}}, "ground_state": {"method": "r²SCAN", "program": "our DFT code", "energy_above_hull_meV_per_atom": 40, "magnetic_order": "none"}, "notes_on_the_results": {"notes": ["Within 1.5 eV of the Fermi level the density of states, per eV and atom and averaged over about 0.1 eV, is highest (1.46) at +1.30 eV. It stays above half of that from +0.88 to +1.48 eV. Within 1.5 eV of the Fermi level it is lowest (0.12) at −1.20 eV."]}, "run_times": {"this_property": ["Our DFT code, r²SCAN single point with density of states, 2 runs (8 atoms, 243 k-points, 1,445-point k-mesh for the density of states): 18 to 19 s each on 16 vCPUs (AMD EPYC).", "Of these, the runs added for the analysis of the shells (methods run: r²SCAN) used 5.1 vCPU-minutes.", "Of these, the runs added for the analysis of the Fermi level (methods run: r²SCAN) used 4.8 vCPU-minutes.", "A calculation may also rest on runs that weren't added for it."]}}